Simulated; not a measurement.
{"formula": "NH4MgPO4·6H2O", "space_group": "Pmn2_1", "property": "point defect", "of": {"defect": "Mn on Mg's site"}, "method": {"name": "r²SCAN+rVV10 supercell at one k-point, searched from several starting structures in PBEsol, corrected for its size, and set against HSE06's band edges", "program": "VASP 6.6.1, with our DFT code for the band edges and the permittivity, and pydefect 0.10.1 for the correction", "known_error": "Twenty-nine levels of Ti to Cu, nearly all in tetrahedral semiconductors, were 0.2 eV from measured ones on average, but both in gaps of over 3.5 eV were 0.8 too high; formation energies were 0.5 eV off for Schottky and Frenkel pairs, nearly all in halides, and a like calculation of neutral oxygen vacancies was 0.8 eV off."}, "notes": ["Charges from +5 to −1 were calculated, in a supercell of 116 atoms whose images lie 9.2 Å apart. There, at one mean-value k-point, away from Γ, VASP relaxed 39 defect structures with PBEsol, and then, with r²SCAN+rVV10, the best at each charge that the defect held. A relaxation stops, often at its first step in the second functional, once it is predicted to gain under 4 meV more in the first or 8 meV in the second, and that gain is counted. One that runs out of steps may have up to 50 meV left. The size correction (after Kumagai and Oba) uses a static permittivity of 5.4 to 6.9 by axis.", "Only the nearest neighbours are listed, so longer bonds may be left out.", "The remaining notes are on the crystal's structure and ground state.", "In a crystal of molecules, the gap in r²SCAN+rVV10 was typically 35 to 45% narrower than by G₀W₀ in our tests."], "caution": "Some of these results are doubtful; see the notes after them.", "values": {"stable_charges": null, "transition_levels": null, "formation_energy_with_fermi_level_at_valence_band_top_eV": null, "formation_energy_with_fermi_level_in_mid_gap_eV": null}, "structure": {"cell": {"a": 6.902, "b": 6.049, "c": 11.128}, "sites": [["N", "2a", 0, 0.1217, 0.0003], ["H", "2a", 0, 0.1449, 0.0915], ["H", "2a", 0, 0.2709, 0.9529], ["H", "2a", 0, 0.678, 0.3959], ["H", "2a", 0, 0.7769, 0.5278], ["H", "4b", 0.1205, 0.0275, 0.9803], ["H", "4b", 0.1169, 0.5084, 0.2412], ["H", "4b", 0.1808, 0.877, 0.7166], ["H", "4b", 0.1798, 0.6673, 0.9331], ["H", "4b", 0.202, 0.2953, 0.5544], ["H", "4b", 0.2512, 0.1245, 0.7298], ["Mg", "2a", 0, 0.1289, 0.3613], ["P", "2a", 0, 0.499, 0.733], ["O", "2a", 0, 0.4469, 0.2819], ["O", "2a", 0, 0.5198, 0.8714], ["O", "2a", 0, 0.7314, 0.6752], ["O", "2a", 0, 0.8163, 0.4412], ["O", "4b", 0.1839, 0.3755, 0.6918], ["O", "4b", 0.2062, 0.0304, 0.2411], ["O", "4b", 0.2224, 0.235, 0.4718]], "relaxed_in": "r²SCAN+rVV10", "starting_structure": "a measured one from the Crystallography Open Database"}, "ground_state": {"method": "r²SCAN+rVV10", "program": "our DFT code", "energy_above_hull_meV_per_atom": 0, "magnetic_order": "none"}, "notes_on_the_results": {"notes": ["The band edges are HSE06's, by our DFT code, 6.7 eV apart. Aligned by the mean electrostatic potential, HSE06's valence-band top lies 0.79 eV below r²SCAN+rVV10's, and its conduction-band bottom 0.51 eV above r²SCAN+rVV10's, whose gap is 5.42 eV with the supercell's settings. Unless it is said below, a deep level stays put while those edges move, so its depth changes by that edge's shift.", "The defect's levels aren't settled, since at a charge of +5 and +4 a run didn't finish or didn't settle.", "The study goes on without counting those runs of the defect, so none of the numbers below is settled. That leaves no calculated state at a charge of +5 and +4, though one there may be stable. It may lie far lower, so any formation energy below may be far too high, and any charge beyond those that were calculated is a guess. As the Fermi level rises through the gap, the defect's charge goes from +2 to +1, then 0. (+2/+1) lies 1.31 eV above the valence-band top and 5.40 eV below the conduction-band bottom. (+1/0) lies 2.42 eV above the valence-band top and 4.30 eV below the conduction-band bottom.", "At a charge of +2, with three unpaired electrons and 95% of the atoms' spin on one Mn, it has 6 O at 1.81 to 1.98 Å, where Mg had 6 O at 2.04 to 2.12 Å. At a charge of +1, with four unpaired electrons and 95% of the atoms' spin on one Mn, it has 6 O at 1.94 to 2.19 Å, where Mg had 6 O at 2.04 to 2.12 Å. At a charge of 0, with five unpaired electrons and 96% of the atoms' spin on one Mn, it has 6 O at 2.12 to 2.22 Å, where Mg had 6 O at 2.04 to 2.12 Å.", "Formation energy, not settled: 0.03 eV with the Fermi level in mid-gap (−3.70 eV at the valence-band top and 0.03 eV at the conduction-band bottom), with chemical potentials, counted from the elements at 0 K, of −1.99 eV for Mn and −4.52 eV for Mg, in equilibrium with N₂ gas at 1000 K and 1 bar, solid H₂O from the Materials Project, solid Mn₅(HPO₄)₂(PO₄)₂·4H₂O from the Materials Project, solid (NH₄)₂Mg₃(HPO₄)₄·8H₂O from the Materials Project and solid MgHPO₄·3H₂O from the Materials Project. By these energies the crystal can't form from H₂, N₂ and O₂ at 1000 K and 1 bar (−0.71 eV for H, −1.03 eV for N and −1.10 eV for O), so the growth that needs the least of those gases is taken, whether or not it is the best. Where the energy is below zero, the defect would form until it had moved the Fermi level.", "At a charge of +1 the defect can capture an electron from the conduction-band bottom, which frees 4.30 eV. Its luminescence isn't settled, since its levels aren't, so these numbers are only for information. The atoms then move, by 3.8 amu^½ Å in mass-weighted distance, and give 1.93 eV to phonons, so the emission peaks at 2.37 eV. Of that relaxation, 0.54 eV is the correction for the cell's size, mostly for the ions' polarisation beyond it. The motion and its forces are only those within the cell. By the forces that set off that motion, the phonons' mean energy is 136 meV, and so the Huang–Rhys factor is 14. That makes the band 1.21 eV wide at half its height in the cold, and 1.21 eV at 300 K. The two states' parabolas cross 0.73 eV up, which is the classical barrier to capture without light. Any error in HSE06's gap passes into these energies.", "At a charge of +5, +4 and +3 at least one starting structure didn't settle, or rearranged the whole cell, and is left out. Where Mn has a partly filled d or f shell, its levels are less sure, since r²SCAN misplaces such a shell.", "These further numbers aren't settled. A state at a charge of +5 isn't counted, since the atoms hadn't come to rest. If it is counted, then by r²SCAN+rVV10's own states, at +5, +3, +2, +1, 0 and −1, the uncounted state at a charge of +5 misses being stable by 6.38 eV. A carrier in a wide orbital is counted from its band edge there, and moves with it from r²SCAN to HSE06. The energy of so spread a hole depends on the cell. At its one k-point, the perfect crystal's highest filled level lies 0.02 eV below the valence-band top. When the steps in r²SCAN+rVV10 ran out, the energy had fallen by 0.22 eV."]}, "run_times": {"this_property": ["Our DFT code, r²SCAN single point (58 atoms, 24 k-points): 25 s on 4 vCPUs (AMD EPYC).", "Our DFT code, r²SCAN single point (58 atoms, 90 k-points): 10 s on 16 vCPUs (AMD EPYC).", "Our DFT code, r²SCAN single point with band energies, 3 runs (58 atoms): from 16 s (24 k-points, bands at 58 k-points) to 25 s (75 k-points, bands at 4 k-points) on 16 vCPUs, summing to 64 s.", "Our DFT code, HSE06 single point with band energies (58 atoms, 18 k-points, bands at 1 k-point): 94 s on 16 vCPUs (AMD EPYC).", "Our DFT code, r²SCAN DFPT Γ-point phonons, permittivity and Born charges with their ground state (58 atoms, 24 k-points, further k-points of its own for the field's response): 4.7 min on 16 vCPUs (Intel Xeon).", "pydefect, finite-size charge corrections, 50 runs: 2 to 4 s each on 4 vCPUs, summing to 1.9 min.", "Its runs, timed or not, include those on the perfect crystal, and any on an element, but not those behind its hull of competing phases."]}}